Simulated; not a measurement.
{"formula": "SrTa2O6", "space_group": "C2/m", "property": "effective masses", "method": {"name": "r²SCAN without spin–orbit coupling or phonons, as the bare bands' conductivity masses, averaged over each edge's carriers at 300 K", "program": "The DFT code and BoltzTraP2 26.3.1", "known_error": "In our tests against HSE06 with spin–orbit coupling, r²SCAN's mean masses were 8% off for the electrons of 12 semiconductors and 13% off for the holes of nine, which were mostly too light."}, "notes": ["A carrier's mass is the harmonic mean over directions.", "The distance to the next band is the least at one k-point, among the states within 0.1 eV of the edge.", "Coordinates of k are in the reciprocal axes of the conventional cell.", "The remaining notes are on the crystal's structure and ground state.", "In a wide-gap oxide of Ti, V, Nb, Ta, Mo or W, the gap in r²SCAN is typically 0 to 15% below the measured edge of absorption, by our tests."], "structure": {"cell": {"a": 9.982, "b": 3.864, "c": 7.558, "beta": 114.86}, "sites": [["Sr", "2a", 0, 0, 0], ["Ta", "4i", 0.1762, 0, 0.6171], ["O", "4i", 0.0129, 0, 0.6752], ["O", "4i", 0.3005, 0, 0.4363], ["O", "4i", 0.3258, 0, 0.8604]], "relaxed_in": "r²SCAN", "starting_structure": "a calculated one from the Alexandria database"}, "values": {"electron_mass_mₑ": 1.3, "electron_masses_by_direction_mₑ": {"along b": 0.6, "normal to the bc plane": 1.8, "along c": 6.1}, "electron_density_of_states_mass_mₑ": 1.8, "effective_density_of_conduction_states_at_300_K_per_cm3": 5.9e+19, "conduction_bottom_at": "zone-boundary point k = (1, 0, 0)", "distance_to_the_next_conduction_band_eV": 0.47, "hole_mass_mₑ": 2.0, "hole_masses_by_direction_mₑ": {"at 17° from the normal to the ab plane": 1.2, "at 17° from a": 1.7, "along b": 13}, "hole_density_of_states_mass_mₑ": 2.9, "effective_density_of_valence_states_at_300_K_per_cm3": 1.3e+20, "valence_top_at": "zone-boundary point k = (1, 0, 0)", "distance_to_the_next_valence_band_eV": 0.13}, "ground_state": {"method": "r²SCAN", "program": "dft", "energy_above_hull_meV_per_atom": 54, "magnetic_order": "none"}, "notes_on_the_results": {"notes": ["The remaining notes are on the crystal's structure and ground state.", "The crystal lies 54 meV per atom above another structure of this formula, a measured one (COD 1534928) in space group Pnma."]}, "run_times": {"this_property": ["r²SCAN single point with band energies (9 atoms, 72 k-points, bands at 124 k-points): 12 s on 4 vCPUs (AMD EPYC).", "r²SCAN single point with band energies, 4 runs (9 atoms, 72 k-points): from 5 s (bands at 258 k-points) to 10 s (bands at 320 k-points) on 16 vCPUs (AMD EPYC), summing to 26 s.", "BoltzTraP2, band interpolation and Boltzmann transport (9 atoms, 5 bands, 642 irreducible k-points): 17 s on 4 vCPUs (AMD EPYC).", "Together these used 8.9 vCPU-minutes."]}}